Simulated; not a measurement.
{"formula": "TaNi3", "space_group": "Pmmn", "property": "relaxed structure and formation energy", "method": {"name": "r²SCAN", "program": "dft", "known_error": "On alloys and other crystals with few anions or none in our tests, it missed measured formation enthalpies by 0.05 eV per atom and volumes by 1.5% on average."}, "notes": ["A learned potential took the relaxation's first steps, and DFT finished it. No distortion of lower symmetry was looked for, except any that an order of spins or orbitals brings, so the crystal may be unstable against one.", "The values with spin–orbit coupling rest on a further run, with no atom moved. All the others leave it out.", "The hull is built from a list of measured and predicted phases of these elements, in the same method. Most of those were relaxed by a learned potential and then loosely by DFT, which in a few left the potential's cell as it was.", "In our tests the cohesive energies of 22 transition metals missed by 0.4 eV per atom on average, and a compound carries its elements' errors in proportion.", "The states at the Fermi level are averaged over about 0.1 eV.", "A label such as Ni1 counts that element's sites, in the structure's order.", "The formation energy is relative to bcc Ta and ferromagnetic fcc Ni."], "structure": {"origin_choice": 2, "cell": {"a": 4.206, "b": 5.06, "c": 4.506}, "sites": [["Ta", "2a", 0.25, 0.25, 0.1506], ["Ni", "2b", 0.25, 0.75, 0.1817], ["Ni", "4e", 0.25, 0.0007, 0.6582]], "relaxed_in": "r²SCAN", "before_relaxation": {"source": "a measured one from the Crystallography Open Database", "space_group": "Pmmn", "origin_choice": 2, "cell": {"a": 4.24, "b": 5.1, "c": 4.52}, "sites": [["Ta", "2a", 0.25, 0.25, 0.167], ["Ni", "2b", 0.25, 0.75, 0.167], ["Ni", "4e", 0.25, 0, 0.667]]}}, "values": {"formation_energy_eV_per_atom": -0.336, "energy_above_hull_meV_per_atom": 0, "cohesive_energy_eV_per_atom": 5.82, "band_gap_eV": 0.0, "states_at_fermi_level_per_eV_per_atom": 0.59, "unenhanced_sommerfeld_coefficient_mJ_per_K2_per_mol_of_atoms": 1.39, "density_g_per_cm3": 12.36, "volume_Å3_per_atom": 11.99, "magnetic_order": "none", "formation_energy_with_spin_orbit_eV_per_atom": -0.341, "band_gap_with_spin_orbit_eV": 0.0, "states_at_fermi_level_with_spin_orbit_per_eV_per_atom": 0.58, "dimensions_of_bonding": 3, "is_polar": false, "nearest_neighbours_Å": {"Ni–Ni": 2.49, "Ta–Ni": 2.53}, "neighbours": {"Ta": "12 Ni at 2.53 to 2.61 Å [anticuboctahedron]", "Ni1": "8 Ni (2 at 2.49, 4 at 2.56 and 2 at 2.68 Å) and 4 Ta (2 at 2.53 and 2 at 2.58 Å) [anticuboctahedron]", "Ni2": "8 Ni at 2.49 to 2.68 Å and 4 Ta (1 at 2.55, 2 at 2.60 and 1 at 2.61 Å) [anticuboctahedron]"}, "shortest_distances_of_other_pairs_Å": {"Ta–Ta": 3.56}, "lowest_mixture_of_other_formulas": [{"formula": "Ta3Ni7", "space_group": "P-1", "share_of_atoms": 0.625, "formation_energy_eV_per_atom": -0.309, "structure_is_from": "OQMD"}, {"formula": "TaNi5", "space_group": "Cmmm", "share_of_atoms": 0.375, "formation_energy_eV_per_atom": -0.2, "structure_is_from": "Alexandria"}], "energy_above_that_mixture_meV_per_atom": -68}, "measured": ["Measured at an unlisted temperature: a = 4.240 Å, b = 5.100 Å and c = 4.520 Å (Zhurnal Neorganicheskoi Khimii 3, 1626, 1958; COD 1522734). The relaxed volume is 1.9% smaller. In the measured cell, the relaxed fractional coordinates put every atom within 0.08 Å of its measured place.", "Measured: volume 12.34 Å³/atom (diffraction).", "Measured: volume 12.22 Å³/atom (diffraction)."], "notes_on_the_results": {"notes": ["Another structure of this formula, a measured one (COD 1522612) in space group I4/mmm, lies 5 meV per atom below the crystal, which counts as a tie, and has nearly the same volume.", "The relaxed crystal is itself among the listed phases, one from the Materials Project, and the Materials Project or the COD lists a sample in its space group.", "No lower state came from starting with parallel or opposed spins."]}, "run_times": {"relaxation_and_ground_state": ["r²SCAN single point, 11 runs (8 atoms): from 10 s (336 k-points, light settings) to 4.8 min (336 k-points, spin-polarised, light settings) on 4 vCPUs, summing to 19 min.", "r²SCAN single point (16 atoms, 168 k-points, spin-polarised, light settings): 35 s on 16 vCPUs (AMD EPYC).", "r²SCAN relaxation (8 atoms, 420 k-points, 5 steps): 30 s on 16 vCPUs (Intel Xeon).", "r²SCAN single point with band energies (8 atoms, 490 k-points, bands at 360 k-points): 16 s on 16 vCPUs (Intel Xeon).", "r²SCAN single point with density of states (8 atoms, 216 k-points, 1,728-point k-mesh for the density of states): 39 s on 4 vCPUs (Intel Xeon).", "r²SCAN+SOC single point with density of states (8 atoms, 216 k-points, 1,728-point k-mesh for the density of states): 1.9 min on 16 vCPUs (AMD EPYC).", "Together these used 2.2 vCPU-hours."]}}